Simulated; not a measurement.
{"formula": "Ti2Ga", "space_group": "P6_3/mmc", "property": "magnetic ground state among collinear orders", "method": {"name": "r²SCAN", "program": "dft", "known_error": "On metals with no moment on V to Ni or in an f shell in our tests, it told rightly whether a magnet has a net moment or is an antiferromagnet in 4 of 7, gave moments to 7 of 18 that have no magnetic order, and made weak magnets' moments several times too large."}, "notes": ["The moments are spins alone, and a site's is that within a sphere whose radius is about 0.4 of its atom's shortest bond.", "A label such as Ti1 counts that element's sites, in the structure's order.", "The polarisation is averaged over about 0.1 eV.", "r²SCAN can give a metal moments that are too large, or that the real one lacks, and can choose the wrong order."], "caution": "Some of these results are doubtful; see the notes after them.", "structure": {"cell": {"a": 4.519, "c": 5.467}, "sites": [["Ti", "2a", 0, 0, 0], ["Ti", "2c", "1/3", "2/3", 0.25], ["Ga", "2d", "1/3", "2/3", 0.75]], "relaxed_in": "r²SCAN", "starting_structure": "a measured one from the Crystallography Open Database"}, "values": {"magnetic_order": "ferromagnetic", "kind_of_order_is_decided_in_this_method": true, "net_moment_μB_per_formula_unit": 0.74, "magnetisation_T": 0.18, "site_moments_μB": {"Ti1": [1.06, -0.26], "Ti2": 0.16}, "spin_polarisation_at_fermi_level_percent": 24, "list_of_orders": [{"order": "parallel spins", "energy_meV_per_magnetic_atom": 0}, {"order": "spins opposed in 1/3 of the Ti1–Ti1 pairs at 4.52 Å", "energy_meV_per_magnetic_atom": 28}, {"order": "spins opposed in 2/3 of the Ti1–Ti1 pairs at 4.52 Å (0.8 μB on Ti)", "energy_meV_per_magnetic_atom": 43}, {"order": "no moments", "energy_meV_per_magnetic_atom": 75}]}, "ground_state": {"method": "r²SCAN", "program": "dft", "energy_above_hull_meV_per_atom": 0}, "notes_on_the_results": {"notes": ["By their coarse meshes of k-points, the list's energies can be several meV off.", "This is the lowest state found from six collinear starts. The list's distances and energies, per magnetic atom, are from rougher runs with fewer k-points, on the structure relaxed from parallel spins. With the two compared states relaxed and with the full k-points, the best other state of short period lies 36 meV per magnetic atom higher. An order that turns over less often, as with two layers up and two down, lies closer to parallel spins, at +25 meV per magnetic atom with the full k-points, but isn't counted as the best other state. The atoms that count as magnetic here are 1/4 of the Ti.", "In its magnetic order, a distortion shifts atoms by up to 0.06 Å, which is averaged out in the structure that is given."]}}